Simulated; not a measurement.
{"series": "A molecule breaks one of its bonds on a bare surface (the surface: bare CoSi₂(111), ending in a Si–Co–Si trilayer)", "what_changes": "the etchant", "about": "These values are gathered from the members' own records, and the series may have further members that aren't given here. A pair of members is compared in the methods that have both. The methods disagree on it if two put it in opposite orders, each by more than any stated margin, and it's otherwise too close to tell if one is within that margin. Signs are counted likewise. A percentage is null where the mean size is within the margin. Agreement between methods doesn't show that they're right.", "quantities": [{"quantity": "the barrier from the lowest earlier minimum on the surface to the saddle, in eV", "methods_and_checks": ["Plane-wave PAW DFT on slabs in the DFT code, with no zero-point terms. A learned potential proposed the structures, r²SCAN+rVV10 converged them, and any other method is a single point on those. This sort of step hasn't been checked against measurements. Where 17 saddles from the same search were set against experiments, mostly for small molecules on silicon and metals, r²SCAN+rVV10's energy from the gas was off by 0.38 eV on average (70% of their mean size), and too low in 16. In a related check of 14 measured bonds of H, O, Cl and I atoms to metals, r²SCAN+rVV10 overbound by a mean 12% (28% in the four with a halogen), where RPBE erred by 5%. RPBE has no dispersion term, so can put a state that dispersion binds, as it does a large adsorbed molecule, far too high. The methods' agreement is therefore also counted without it."], "members": [{"member": "CCl₄", "note": "Its own record lists a doubt. Its path leads to CCl₃ (near the surface, with no covalent bond to it) + Cl (on 1 Co and 1 Si), in a form 1.58 eV above the lowest product found in r²SCAN+rVV10. The barrier to that one wasn't calculated.", "r²SCAN+rVV10": 0.13, "rev-vdW-DF2": 0.17, "RPBE": 0.33}, {"member": "CF₄", "note": "Its value was withheld."}, {"member": "CH₃Cl", "note": "Its own record lists a doubt.", "r²SCAN+rVV10": 0.88, "rev-vdW-DF2": 0.9, "RPBE": 1.13}, {"member": "CH₃F", "r²SCAN+rVV10": 0.62, "rev-vdW-DF2": 0.74, "RPBE": 0.96}, {"member": "ClF₃", "note": "A path with no barrier was found."}, {"member": "Cl₂", "note": "A path with no barrier was found."}, {"member": "HBr", "r²SCAN+rVV10": 0.09, "rev-vdW-DF2": 0.12, "RPBE": 0.28}, {"member": "HCl", "r²SCAN+rVV10": 0.19, "rev-vdW-DF2": 0.25, "RPBE": 0.44}, {"member": "HF", "r²SCAN+rVV10": 0.24, "rev-vdW-DF2": 0.34, "RPBE": 0.54}, {"member": "NF₃", "note": "Its own record lists a doubt. Its path leads to F (on 1 Si) + NF₂ (near the surface, with no covalent bond to it), in a form 1.53 eV above the lowest product found in r²SCAN+rVV10. The barrier to that one wasn't calculated.", "r²SCAN+rVV10": 0.28, "rev-vdW-DF2": 0.17, "RPBE": 0.22}, {"member": "SF₆", "note": "Its own record lists a doubt.", "r²SCAN+rVV10": 0.62, "rev-vdW-DF2": 0.41, "RPBE": 0.6}, {"member": "XeF₂", "note": "A path with no barrier was found."}], "agreement": {"margin": 0.03, "all methods but RPBE": {"on_each_member's_sign": {"agree": 8, "disagree": 0}, "on_each_pair's_order": {"agree": 24, "disagree": 2, "too_close_to_tell": 2}}, "all methods": {"on_each_member's_sign": {"agree": 8, "disagree": 0}, "on_each_pair's_order": {"agree": 23, "disagree": 4, "too_close_to_tell": 1}}, "rev-vdW-DF2 against r²SCAN+rVV10": {"on_each_member's_sign": {"agree": 8, "disagree": 0}, "on_each_pair's_order": {"agree": 24, "disagree": 2, "too_close_to_tell": 2}, "mean_difference": 0.00625, "mean_absolute_difference_as_percent_of_the_mean_size": 22.6, "mean_absolute_difference_in_changes_between_members_as_percent_of_their_mean_size": 37.5}, "RPBE against r²SCAN+rVV10": {"on_each_member's_sign": {"agree": 8, "disagree": 0}, "on_each_pair's_order": {"agree": 23, "disagree": 4, "too_close_to_tell": 1}, "mean_difference": 0.181, "mean_absolute_difference_as_percent_of_the_mean_size": 52.8, "mean_absolute_difference_in_changes_between_members_as_percent_of_their_mean_size": 49.7}}}, {"quantity": "the largest rise on the whole way from the reactants to the products, any desorption included, in eV", "methods_and_checks": ["Plane-wave PAW DFT on slabs in the DFT code, with no zero-point terms. A learned potential proposed the structures, r²SCAN+rVV10 converged them, and any other method is a single point on those. This sort of step hasn't been checked against measurements. Where 17 saddles from the same search were set against experiments, mostly for small molecules on silicon and metals, r²SCAN+rVV10's energy from the gas was off by 0.38 eV on average (70% of their mean size), and too low in 16. In a related check of 14 measured bonds of H, O, Cl and I atoms to metals, r²SCAN+rVV10 overbound by a mean 12% (28% in the four with a halogen), where RPBE erred by 5%. RPBE has no dispersion term, so can put a state that dispersion binds, as it does a large adsorbed molecule, far too high. The methods' agreement is therefore also counted without it."], "members": [{"member": "CCl₄", "note": "Its own record lists a doubt. Its path leads to CCl₃ (near the surface, with no covalent bond to it) + Cl (on 1 Co and 1 Si), in a form 1.58 eV above the lowest product found in r²SCAN+rVV10. The barrier to that one wasn't calculated.", "r²SCAN+rVV10": 0.13, "rev-vdW-DF2": 0.17, "RPBE": 0.57}, {"member": "CF₄", "note": "Its value was withheld."}, {"member": "CH₃Cl", "note": "Its own record lists a doubt.", "r²SCAN+rVV10": 0.88, "rev-vdW-DF2": 0.9, "RPBE": 1.38}, {"member": "CH₃F", "r²SCAN+rVV10": 0.62, "rev-vdW-DF2": 0.74, "RPBE": 1.06}, {"member": "ClF₃", "note": "No saddle was found. Its own record lists a doubt.", "r²SCAN+rVV10": 0.0}, {"member": "Cl₂", "note": "A path with no barrier was found. The rise from the adsorbed complex is unknown."}, {"member": "HBr", "r²SCAN+rVV10": 0.09, "rev-vdW-DF2": 0.12, "RPBE": 0.28}, {"member": "HCl", "r²SCAN+rVV10": 0.19, "rev-vdW-DF2": 0.25, "RPBE": 0.44}, {"member": "HF", "r²SCAN+rVV10": 0.24, "rev-vdW-DF2": 0.34, "RPBE": 0.54}, {"member": "NF₃", "note": "Its own record lists a doubt. Its path leads to F (on 1 Si) + NF₂ (near the surface, with no covalent bond to it), in a form 1.53 eV above the lowest product found in r²SCAN+rVV10. The barrier to that one wasn't calculated.", "r²SCAN+rVV10": 0.28, "rev-vdW-DF2": 0.17, "RPBE": 0.29}, {"member": "SF₆", "note": "Its own record lists a doubt.", "r²SCAN+rVV10": 0.62, "rev-vdW-DF2": 0.41, "RPBE": 0.68}, {"member": "XeF₂", "note": "No saddle was found.", "r²SCAN+rVV10": 0.0}], "agreement": {"margin": 0.03, "all methods but RPBE": {"on_each_member's_sign": {"agree": 8, "disagree": 0}, "on_each_pair's_order": {"agree": 24, "disagree": 2, "too_close_to_tell": 2}}, "all methods": {"on_each_member's_sign": {"agree": 8, "disagree": 0}, "on_each_pair's_order": {"agree": 21, "disagree": 4, "too_close_to_tell": 3}}, "rev-vdW-DF2 against r²SCAN+rVV10": {"on_each_member's_sign": {"agree": 8, "disagree": 0}, "on_each_pair's_order": {"agree": 24, "disagree": 2, "too_close_to_tell": 2}, "mean_difference": 0.00625, "mean_absolute_difference_as_percent_of_the_mean_size": 22.6, "mean_absolute_difference_in_changes_between_members_as_percent_of_their_mean_size": 37.5}, "RPBE against r²SCAN+rVV10": {"on_each_member's_sign": {"agree": 8, "disagree": 0}, "on_each_pair's_order": {"agree": 21, "disagree": 4, "too_close_to_tell": 3}, "mean_difference": 0.274, "mean_absolute_difference_as_percent_of_the_mean_size": 71.8, "mean_absolute_difference_in_changes_between_members_as_percent_of_their_mean_size": 65.8}}}, {"quantity": "the saddle's energy from the gas, in eV", "methods_and_checks": ["Plane-wave PAW DFT on slabs in the DFT code, with no zero-point terms. A learned potential proposed the structures, r²SCAN+rVV10 converged them, and any other method is a single point on those. This sort of step hasn't been checked against measurements. Where 17 saddles from the same search were set against experiments, mostly for small molecules on silicon and metals, r²SCAN+rVV10's energy from the gas was off by 0.38 eV on average (70% of their mean size), and too low in 16. In a related check of 14 measured bonds of H, O, Cl and I atoms to metals, r²SCAN+rVV10 overbound by a mean 12% (28% in the four with a halogen), where RPBE erred by 5%. RPBE has no dispersion term, so can put a state that dispersion binds, as it does a large adsorbed molecule, far too high. The methods' agreement is therefore also counted without it."], "members": [{"member": "CCl₄", "note": "Its own record lists a doubt. Its path leads to CCl₃ (near the surface, with no covalent bond to it) + Cl (on 1 Co and 1 Si), in a form 1.58 eV above the lowest product found in r²SCAN+rVV10. The barrier to that one wasn't calculated.", "r²SCAN+rVV10": -0.28, "rev-vdW-DF2": -0.2, "RPBE": 0.57}, {"member": "CF₄", "note": "Its value was withheld."}, {"member": "CH₃Cl", "note": "Its own record lists a doubt.", "r²SCAN+rVV10": 0.56, "rev-vdW-DF2": 0.66, "RPBE": 1.38}, {"member": "CH₃F", "r²SCAN+rVV10": 0.43, "rev-vdW-DF2": 0.57, "RPBE": 1.06}, {"member": "ClF₃", "note": "A path with no barrier was found."}, {"member": "Cl₂", "note": "A path with no barrier was found."}, {"member": "HBr", "r²SCAN+rVV10": -0.15, "rev-vdW-DF2": -0.11, "RPBE": 0.3}, {"member": "HCl", "r²SCAN+rVV10": -0.02, "rev-vdW-DF2": 0.04, "RPBE": 0.44}, {"member": "HF", "r²SCAN+rVV10": 0.01, "rev-vdW-DF2": 0.12, "RPBE": 0.45}, {"member": "NF₃", "note": "Its own record lists a doubt. Its path leads to F (on 1 Si) + NF₂ (near the surface, with no covalent bond to it), in a form 1.53 eV above the lowest product found in r²SCAN+rVV10. The barrier to that one wasn't calculated.", "r²SCAN+rVV10": 0.12, "rev-vdW-DF2": 0.05, "RPBE": 0.29}, {"member": "SF₆", "note": "Its own record lists a doubt.", "r²SCAN+rVV10": 0.42, "rev-vdW-DF2": 0.24, "RPBE": 0.68}, {"member": "XeF₂", "note": "A path with no barrier was found."}], "agreement": {"margin": 0.03, "all methods but RPBE": {"on_each_member's_sign": {"agree": 6, "disagree": 0, "too_close_to_tell": 2}, "on_each_pair's_order": {"agree": 24, "disagree": 1, "too_close_to_tell": 3}}, "all methods": {"on_each_member's_sign": {"agree": 4, "disagree": 2, "too_close_to_tell": 2}, "on_each_pair's_order": {"agree": 19, "disagree": 6, "too_close_to_tell": 3}}, "rev-vdW-DF2 against r²SCAN+rVV10": {"on_each_member's_sign": {"agree": 6, "disagree": 0, "too_close_to_tell": 2}, "on_each_pair's_order": {"agree": 24, "disagree": 1, "too_close_to_tell": 3}, "mean_difference": 0.035, "mean_absolute_difference_as_percent_of_the_mean_size": 39.2, "mean_absolute_difference_in_changes_between_members_as_percent_of_their_mean_size": 32.7}, "RPBE against r²SCAN+rVV10": {"on_each_member's_sign": {"agree": 4, "disagree": 2, "too_close_to_tell": 2}, "on_each_pair's_order": {"agree": 19, "disagree": 6, "too_close_to_tell": 3}, "mean_difference": 0.51, "mean_absolute_difference_as_percent_of_the_mean_size": 205.0, "mean_absolute_difference_in_changes_between_members_as_percent_of_their_mean_size": 79.7}}}, {"quantity": "the adsorption energy, in eV", "methods_and_checks": ["Plane-wave PAW DFT on slabs in the DFT code, with no zero-point terms. A learned potential proposed the structures, r²SCAN+rVV10 converged them, and any other method is a single point on those. This sort of step hasn't been checked against measurements. Where 17 saddles from the same search were set against experiments, mostly for small molecules on silicon and metals, r²SCAN+rVV10's energy from the gas was off by 0.38 eV on average (70% of their mean size), and too low in 16. In a related check of 14 measured bonds of H, O, Cl and I atoms to metals, r²SCAN+rVV10 overbound by a mean 12% (28% in the four with a halogen), where RPBE erred by 5%. RPBE has no dispersion term, so can put a state that dispersion binds, as it does a large adsorbed molecule, far too high. The methods' agreement is therefore also counted without it."], "members": [{"member": "CCl₄", "note": "Its own record lists a doubt.", "r²SCAN+rVV10": -0.41, "rev-vdW-DF2": -0.37, "RPBE": 0.24}, {"member": "CF₄", "r²SCAN+rVV10": -0.16, "rev-vdW-DF2": -0.13, "RPBE": 0.08}, {"member": "CH₃Cl", "note": "Its own record lists a doubt.", "r²SCAN+rVV10": -0.32, "rev-vdW-DF2": -0.24, "RPBE": 0.25}, {"member": "CH₃F", "r²SCAN+rVV10": -0.2, "rev-vdW-DF2": -0.17, "RPBE": 0.1}, {"member": "Cl₂", "r²SCAN+rVV10": -0.24, "rev-vdW-DF2": -0.22, "RPBE": 0.13}, {"member": "HBr", "r²SCAN+rVV10": -0.23, "rev-vdW-DF2": -0.23, "RPBE": 0.02}, {"member": "HCl", "r²SCAN+rVV10": -0.21, "rev-vdW-DF2": -0.21, "RPBE": 0.0}, {"member": "HF", "r²SCAN+rVV10": -0.23, "rev-vdW-DF2": -0.22, "RPBE": -0.09}, {"member": "NF₃", "note": "Its own record lists a doubt.", "r²SCAN+rVV10": -0.16, "rev-vdW-DF2": -0.12, "RPBE": 0.07}, {"member": "SF₆", "note": "Its own record lists a doubt.", "r²SCAN+rVV10": -0.2, "rev-vdW-DF2": -0.17, "RPBE": 0.08}], "agreement": {"margin": 0.03, "all methods but RPBE": {"on_each_member's_sign": {"agree": 10, "disagree": 0}, "on_each_pair's_order": {"agree": 27, "disagree": 0, "too_close_to_tell": 18}}, "all methods": {"on_each_member's_sign": {"agree": 1, "disagree": 7, "too_close_to_tell": 2}, "on_each_pair's_order": {"agree": 6, "disagree": 19, "too_close_to_tell": 20}}, "rev-vdW-DF2 against r²SCAN+rVV10": {"on_each_member's_sign": {"agree": 10, "disagree": 0}, "on_each_pair's_order": {"agree": 27, "disagree": 0, "too_close_to_tell": 18}, "mean_difference": 0.028, "mean_absolute_difference_as_percent_of_the_mean_size": 11.9, "mean_absolute_difference_in_changes_between_members_as_percent_of_their_mean_size": 32.1}, "RPBE against r²SCAN+rVV10": {"on_each_member's_sign": {"agree": 1, "disagree": 7, "too_close_to_tell": 2}, "on_each_pair's_order": {"agree": 6, "disagree": 19, "too_close_to_tell": 20}, "mean_difference": 0.324, "mean_absolute_difference_as_percent_of_the_mean_size": 137.3, "mean_absolute_difference_in_changes_between_members_as_percent_of_their_mean_size": 217.9}}}, {"quantity": "the reaction energy, in eV", "methods_and_checks": ["Plane-wave PAW DFT on slabs in the DFT code, with no zero-point terms. A learned potential proposed the structures, r²SCAN+rVV10 converged them, and any other method is a single point on those. This sort of step hasn't been checked against measurements. Where 17 saddles from the same search were set against experiments, mostly for small molecules on silicon and metals, r²SCAN+rVV10's energy from the gas was off by 0.38 eV on average (70% of their mean size), and too low in 16. In a related check of 14 measured bonds of H, O, Cl and I atoms to metals, r²SCAN+rVV10 overbound by a mean 12% (28% in the four with a halogen), where RPBE erred by 5%. RPBE has no dispersion term, so can put a state that dispersion binds, as it does a large adsorbed molecule, far too high. The methods' agreement is therefore also counted without it. A member's note names its product. In a plain one just one of the gas's bonds has parted, no halogen has taken the site of one of the surface's anions, and no two of those have bonded. A product that has reacted further can lie far lower, and so doesn't compare with plain ones."], "members": [{"member": "CCl₄", "note": "Its own record lists a doubt. Its path ends as CCl₃ (near the surface, with no covalent bond to it) + Cl (on 1 Co and 1 Si). It's to the lowest product found, which is at another bond or site than the path. The path's own is -1.00 eV in r²SCAN+rVV10. The lowest product found with no other bond of the gas parted is CCl₃ (on 1 Si) + Cl (on 1 Co and 1 Si).", "r²SCAN+rVV10": -2.58, "rev-vdW-DF2": -2.15, "RPBE": -0.89}, {"member": "CF₄", "note": "Its path ends as CF₃ (on 1 Co) + F (on 1 Si). It's to the lowest product found, which is at another bond or site than the path. The path's own is -1.23 eV in r²SCAN+rVV10. The lowest product found with no other bond of the gas parted is CF₃ (on 1 Si) + F (on 1 Si).", "r²SCAN+rVV10": -1.67, "rev-vdW-DF2": -1.29, "RPBE": -0.6}, {"member": "CH₃Cl", "note": "Its own record lists a doubt. Its path ends as CH₃ (on 1 Si) + Cl (on 1 Si).", "r²SCAN+rVV10": -2.15, "rev-vdW-DF2": -1.73, "RPBE": -1.0}, {"member": "CH₃F", "note": "Its path ends as CH₃ (on 1 Si) + F (on 1 Si).", "r²SCAN+rVV10": -2.61, "rev-vdW-DF2": -2.16, "RPBE": -1.56}, {"member": "ClF₃", "note": "Other bonds changed too, so its value isn't this step's."}, {"member": "Cl₂", "note": "Its path ends as 2 Cl (each on 1 Co and 1 Si).", "r²SCAN+rVV10": -4.3, "rev-vdW-DF2": -3.72, "RPBE": -2.95}, {"member": "HBr", "note": "Its path ends as Br (on 1 Co and 1 Si) + H (on 1 Co and 1 Si).", "r²SCAN+rVV10": -1.96, "rev-vdW-DF2": -1.66, "RPBE": -1.15}, {"member": "HCl", "note": "Its path ends as Cl (on 1 Si) + H (on 1 Co and 1 Si). It's to the lowest product found, which is at another bond or site than the path. The path's own is -1.69 eV in r²SCAN+rVV10. The lowest product found is Cl (on 1 Co and 1 Si) + H (on 1 Co and 1 Si).", "r²SCAN+rVV10": -1.81, "rev-vdW-DF2": -1.5, "RPBE": -1.0}, {"member": "HF", "note": "Its path ends as F (on 1 Si) + H (on 1 Co and 1 Si).", "r²SCAN+rVV10": -1.9, "rev-vdW-DF2": -1.56, "RPBE": -1.19}, {"member": "NF₃", "note": "Its own record lists a doubt. Its path ends as F (on 1 Si) + NF₂ (near the surface, with no covalent bond to it). It's to the lowest product found, which is at another bond or site than the path. The path's own is -2.50 eV in r²SCAN+rVV10. The lowest product found with no other bond of the gas parted is F (on 1 Si) + NF₂ (on 1 Co and 1 Si).", "r²SCAN+rVV10": -4.03, "rev-vdW-DF2": -3.54, "RPBE": -2.65}, {"member": "SF₆", "note": "Its own record lists a doubt. Its path ends as 3 F (each on 1 Si) + SF₃ (near the surface, with no covalent bond to it), where the SF₃ is held as a cation, with a Bader charge of +0.7. That has reacted further, for -4.45 eV in r²SCAN+rVV10, and the value is to the lowest product found that hasn't. The lowest product found with no other bond of the gas parted is F (on 1 Si) + SF₅ (on 1 Si).", "r²SCAN+rVV10": -2.28, "rev-vdW-DF2": -2.07, "RPBE": -1.2}, {"member": "XeF₂", "note": "Its path ends as F (on 1 Si) + XeF (on 1 Si).", "r²SCAN+rVV10": -3.13, "rev-vdW-DF2": -2.7, "RPBE": -2.11}], "agreement": {"margin": 0.03, "all methods but RPBE": {"on_each_member's_sign": {"agree": 11, "disagree": 0}, "on_each_pair's_order": {"agree": 54, "disagree": 0, "too_close_to_tell": 1}}, "all methods": {"on_each_member's_sign": {"agree": 11, "disagree": 0}, "on_each_pair's_order": {"agree": 44, "disagree": 8, "too_close_to_tell": 3}}, "rev-vdW-DF2 against r²SCAN+rVV10": {"on_each_member's_sign": {"agree": 11, "disagree": 0}, "on_each_pair's_order": {"agree": 54, "disagree": 0, "too_close_to_tell": 1}, "mean_difference": 0.395, "mean_absolute_difference_as_percent_of_the_mean_size": 15.3, "mean_absolute_difference_in_changes_between_members_as_percent_of_their_mean_size": 11.9}, "RPBE against r²SCAN+rVV10": {"on_each_member's_sign": {"agree": 11, "disagree": 0}, "on_each_pair's_order": {"agree": 44, "disagree": 8, "too_close_to_tell": 3}, "mean_difference": 1.1, "mean_absolute_difference_as_percent_of_the_mean_size": 42.6, "mean_absolute_difference_in_changes_between_members_as_percent_of_their_mean_size": 33.1}}}]}